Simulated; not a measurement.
{"formula": "RbCeCdS3", "space_group": "Cmcm", "property": "electric field gradients and quadrupole couplings", "method": {"name": "r²SCAN+rVV10", "program": "dft", "known_error": "In our tests on 74 crystals, none a known magnet or with a U, 83 quadrupole couplings lay typically 10% from the measured ones, but small ones can be far off, and in four salts with nearly degenerate d orbitals Fe's Mössbauer splittings were mostly 1.6 to 3 times too large."}, "notes": ["The gradients are for atoms at rest. Vzz is the tensor's principal value of largest size. A coupling is the size of eQVzz/h, for the isotope's tabulated quadrupole moment Q (Stone, IAEA, INDC(NDS)-0833, 2021). A site's number counts its element's sites in the structure's order.", "Spin–orbit coupling is left out, which can move the gradients at and beside Ce. In our tests it moved some heavy elements' by next to nothing, and Bi's in Bi₂Se₃ by over half.", "The gradients are those of the magnetic state, whose order, uneven filling of the orbitals or slight distortion can give a site a gradient or an asymmetry that the structure's symmetry forbids. Where it makes a site's atoms differ, the largest is given. An NQR line leaves out the hyperfine field of that order, which would split it.", "The remaining notes are on the crystal's structure and ground state.", "r²SCAN leaves the 4f electron of trivalent Ce at the Fermi level, which can make an insulator a metal. A partly filled 4f shell has several states in r²SCAN, and a calculation can end in one that is up to 0.1 eV per atom above the lowest.", "r²SCAN+rVV10 can choose the wrong magnetic order, or give one to a crystal that really has none."], "caution": "Some of these results are doubtful; see the notes after them.", "values": {"sites": {"Rb": {"Vzz_1e21_V_per_m2": -0.8, "asymmetry": 0.46, "Vzz_axis": "along c", "isotope": "87Rb", "quadrupole_coupling_size_MHz": 2.59, "highest_NQR_line_MHz": 1.34}, "Ce": {"Vzz_1e21_V_per_m2": null}, "Cd": {"Vzz_1e21_V_per_m2": -8.68, "asymmetry": 0.07}, "S1": {"Vzz_1e21_V_per_m2": 5.77, "asymmetry": 0.89, "isotope": "33S", "quadrupole_coupling_size_MHz": 9.68, "highest_NQR_line_MHz": 5.45}, "S2": {"Vzz_1e21_V_per_m2": 8.45, "asymmetry": 0.01, "isotope": "33S", "quadrupole_coupling_size_MHz": 14.2, "highest_NQR_line_MHz": 7.09}}}, "structure": {"cell": {"a": 4.253, "b": 14.464, "c": 11.062}, "sites": [["Rb", "4c", 0, 0.2578, 0.25], ["Ce", "4a", 0, 0, 0], ["Cd", "4c", 0, 0.539, 0.25], ["S", "4c", 0, 0.9367, 0.25], ["S", "8f", 0, 0.374, 0.5564]], "relaxed_in": "r²SCAN+rVV10", "starting_structure": "a calculated one from the Open Quantum Materials Database"}, "ground_state": {"method": "r²SCAN+rVV10", "program": "dft", "energy_above_hull_meV_per_atom": 29, "magnetic_order": "antiferromagnetic"}, "notes_on_the_results": {"notes": ["In 10²¹ V/m², Vzz comes out as +6.6 (asymmetry 0.94) at Ce. That isn't given as a value, since the f shell may be partly filled, and this calculation can't be relied on for which of its orbitals are filled.", "Where the asymmetry is near 1, Vzz's sign and axis say little.", "The remaining notes are on the crystal's structure and ground state.", "Beside the open 4f shell of trivalent Ce, the gap in r²SCAN+rVV10 usually opens at the 4f levels, and one of this size was typically a third of HSE06's in our tests."]}, "run_times": {"this_property": ["r²SCAN+rVV10 single point with electric field gradients (24 atoms, 72 k-points, spin-polarised): 1.7 min on 16 vCPUs (Intel Xeon)."]}}